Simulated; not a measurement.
{"material": "amorphous Ta₀.₇La₀.₃O₂.₂ on monolayer WSe₂", "family": "amorphous insulators on monolayer channels", "design": {"channel": "WSe2", "host": "Ta", "guest": "La", "share": 0.3, "nitrogen": 0}, "what": "one periodic stack of amorphous Ta₀.₇La₀.₃O₂.₂ and monolayer WSe₂, with two interfaces", "formula": "La11Ta25W12H8O83Se24", "method": "A stack is periodic, with one perfect trigonal prismatic sheet of 12 formula units between the two faces of a film of the insulator. The film was melted and quenched alone by the learned potential PET-MAD, with every mass set to 25 u, and four hydrogens on each face, which extra anions balance (two H₂O in an oxide). Restraints kept it within 21 Å, the anions apart, and each hydrogen on an anion near its face. That potential, with D3's dispersion, laid the sheet on the film and set the stack's height. Then r²SCAN+rVV10 relaxed its atoms for up to about eight steps at Γ, and r²SCAN at one other k-point lined up the sheet and the film's middle by the potentials at their atoms. The insulator's edges are medians over 6 cells of the glass alone, which PET-MAD quenched and r²SCAN relaxed. They are from PBE0 with 1/ε∞ of exact exchange, in one snapshot of PET-MAD's zero-point and 300 K vibrations. The sheet is cut from the 2H crystal, as r²SCAN+rVV10 relaxes that. Its edges are the free sheet's in HSE06, each moved as spin–orbit coupling moves r²SCAN's. The code is our DFT code, but for the crystal, the spin–orbit shifts and the glass's ε∞, which are VASP's.", "check_against_measurements": {"summary": "This method failed its check, against 20 barriers for holes by photoemission on MoS₂ and WS₂ of one or more layers. A change of insulator was 1.31 eV off (root mean square), where 0.5 was allowed and predicting no change gives 1.28. The values were 1.0 eV off, and the worst, one each of TiO₂ and ZnO, 2.5 eV. Three changes of channel on silica were 0.95 eV off, against 0.57. Six conduction edges by internal photoemission were from 0.4 eV too low to 1.4 eV too high. These figures are from before hydrogen was tethered to the anions in the melt. The channel's gap, which the barrier for electrons subtracts, is unchecked, as are the density, the permittivity and the bonds.", "properties": {}}, "caveats": ["The barriers rest on the dipoles of the film's faces, which the potential and the assumed amount of hydrogen set, and the standard errors leave that out. The potential feels no long-range field, and nothing keeps a film unpolarised. So a stack's barriers are for the film's middle, between faces whose own can differ by 2 eV. An insulator that is grown on a sheet may meet it quite differently, and its screening of the sheet's gap isn't included.", "A stack has a gap if r²SCAN gives it over 0.3 eV at its one k-point. The others are averaged in, and the mean is unsound if they are the majority.", "By our own rule, a cell is partly crystallised if its cations' strongest Bragg peak is over half a perfect crystal's. Glassy ones have 0.15 to 0.4 of it, and some lie between.", "The hybrid's gaps of these glasses can miss those of real films by about 2 eV either way. Silica's is 9.9 eV against a measured 8.9 (Afanas'ev and Stesmans, 2000).", "The quick quench leaves defects in some films, such as molecules of water, or silicon with under four anions."], "this_stack": {"electron_barrier_ev": 1.291, "hole_barrier_ev": 2.67, "r2scan_gap_at_one_k_point_ev": 2.289}, "mean_of_all_stacks": {"electron_barrier_ev": 1.087, "hole_barrier_ev": 2.877, "percent_with_a_gap": 100.0}, "partly_crystallised": false, "strongest_bragg_peak_of_the_cations": 0.306, "closest_pair_across_without_hydrogen": {"atoms": "Se–O", "angstrom": 3.01}, "hydrogens_on_no_anion": 0, "oxygens_with_two_or_more_hydrogens": 0, "quench_ps": 14.1, "structure_from_learned_potential": {"lattice_angstrom": [[11.424, 0.0, 0.0], [-5.712, 9.894, 0.0], [0.0, 0.0, 24.301]], "sites_fractional": [["W", 0.1584, 0.6583, 0.0696], ["Se", 0.8256, 0.3254, 0.0008], ["Se", 0.8248, 0.3242, 0.1383], ["W", 0.3249, 0.9919, 0.0679], ["Se", 0.9908, 0.6551, 0.0026], ["Se", 0.9912, 0.659, 0.1379], ["W", 0.1577, 0.1585, 0.0682], ["Se", 0.8246, 0.825, 0.0001], ["Se", 0.8244, 0.8251, 0.1373], ["W", 0.3255, 0.4925, 0.0689], ["Se", 0.9907, 0.1588, 0.0007], ["Se", 0.9917, 0.158, 0.1372], ["W", 0.4919, 0.8254, 0.0684], ["Se", 0.1583, 0.4928, 0.0016], ["Se", 0.159, 0.4919, 0.1379], ["W", 0.4924, 0.3249, 0.0689], ["Se", 0.1572, 0.9907, 0.9995], ["Se", 0.1573, 0.9923, 0.1358], ["W", 0.6583, 0.6586, 0.0687], ["Se", 0.326, 0.3254, 0.0007], ["Se", 0.3246, 0.3251, 0.1368], ["W", 0.8244, 0.9916, 0.0688], ["Se", 0.4916, 0.6583, 0.0001], ["Se", 0.4918, 0.6593, 0.1371], ["W", 0.6589, 0.1587, 0.0691], ["Se", 0.3241, 0.8244, 0.9998], ["Se", 0.3248, 0.8257, 0.1361], ["W", 0.8237, 0.4902, 0.07], ["Se", 0.4933, 0.1589, 0.0006], ["Se", 0.4907, 0.1574, 0.1373], ["W", 0.9903, 0.8245, 0.0688], ["Se", 0.6595, 0.4917, 0.0005], ["Se", 0.6572, 0.4921, 0.1377], ["W", 0.9914, 0.3254, 0.0695], ["Se", 0.6585, 0.9926, 0.0001], ["Se", 0.6581, 0.9913, 0.1371], ["O", 0.7815, 0.8933, 0.6317], ["Ta", 0.492, 0.2084, 0.8371], ["La", 0.9392, 0.2641, 0.5516], ["O", 0.7597, 0.6886, 0.8128], ["O", 0.5347, 0.3893, 0.8223], ["O", 0.9859, 0.7303, 0.8845], ["O", 0.6407, 0.74, 0.733], ["O", 0.4972, 0.5151, 0.429], ["O", 0.7181, 0.1106, 0.5948], ["O", 0.7472, 0.6659, 0.6134], ["Ta", 0.8909, 0.5094, 0.4759], ["O", 0.3955, 0.6292, 0.6877], ["Ta", 0.036, 0.7223, 0.7091], ["O", 0.4382, 0.9118, 0.3561], ["O", 0.5961, 0.7602, 0.3666], ["Ta", 0.3761, 0.7819, 0.6722], ["Ta", 0.5911, 0.2368, 0.5457], ["O", 0.5665, 0.084, 0.503], ["O", 0.8529, 0.1786, 0.2958], ["Ta", 0.2305, 0.9935, 0.6096], ["La", 0.2762, 0.1664, 0.4655], ["Ta", 0.4366, 0.3222, 0.6463], ["O", 0.5293, 0.308, 0.4945], ["O", 0.401, 0.3719, 0.5804], ["Ta", 0.7765, 0.848, 0.3365], ["O", 0.6317, 0.7494, 0.4836], ["O", 0.1564, 0.4526, 0.5859], ["Ta", 0.5134, 0.0161, 0.4248], ["O", 0.5357, 0.2395, 0.6953], ["Ta", 0.814, 0.2895, 0.3473], ["Ta", 0.3974, 0.0547, 0.7232], ["La", 0.4466, 0.4977, 0.7658], ["O", 0.2653, 0.4457, 0.2779], ["O", 0.2219, 0.1359, 0.364], ["O", 0.3129, 0.6227, 0.3917], ["O", 0.0683, 0.936, 0.4481], ["O", 0.9616, 0.1789, 0.6449], ["O", 0.0097, 0.4224, 0.3412], ["O", 0.4663, 0.3731, 0.3218], ["Ta", 0.2268, 0.6024, 0.5351], ["O", 0.2955, 0.1297, 0.6708], ["O", 0.9716, 0.6705, 0.5302], ["O", 0.7527, 0.5522, 0.4665], ["Ta", 0.0973, 0.7978, 0.4826], ["O", 0.3582, 0.5896, 0.4982], ["La", 0.1088, 0.1194, 0.7232], ["O", 0.4012, 0.8852, 0.7376], ["Ta", 0.1311, 0.3691, 0.8196], ["La", 0.5866, 0.8918, 0.5454], ["O", 0.7205, 0.9142, 0.2751], ["O", 0.2126, 0.1648, 0.2609], ["O", 0.0678, 0.1554, 0.4902], ["O", 0.4186, 0.1528, 0.585], ["O", 0.5694, 0.8769, 0.6552], ["O", 0.3525, 0.9465, 0.6477], ["O", 0.1778, 0.8658, 0.3362], ["La", 0.5915, 0.5483, 0.5282], ["La", 0.1322, 0.4393, 0.679], ["O", 0.7868, 0.3495, 0.5252], ["O", 0.9556, 0.3717, 0.8504], ["Ta", 0.7791, 0.0634, 0.6614], ["La", 0.1563, 0.9088, 0.8324], ["O", 0.6466, 0.3659, 0.6114], ["Ta", 0.9239, 0.9839, 0.4763], ["O", 0.3277, 0.1225, 0.7782], ["O", 0.2378, 0.761, 0.4963], ["O", 0.9176, 0.8232, 0.7022], ["O", 0.1681, 0.6672, 0.6894], ["La", 0.8105, 0.5176, 0.8347], ["Ta", 0.9154, 0.8347, 0.6145], ["Ta", 0.7586, 0.3689, 0.6801], ["O", 0.9025, 0.3767, 0.6429], ["O", 0.018, 0.6642, 0.428], ["O", 0.3777, 0.0566, 0.4275], ["O", 0.4919, 0.855, 0.4536], ["O", 0.869, 0.5656, 0.6861], ["O", 0.7433, 0.9294, 0.8302], ["O", 0.1819, 0.9097, 0.7297], ["O", 0.9689, 0.939, 0.3042], ["O", 0.0731, 0.8047, 0.625], ["O", 0.2565, 0.5315, 0.7903], ["O", 0.0501, 0.4858, 0.4982], ["Ta", 0.2882, 0.3083, 0.3144], ["Ta", 0.15, 0.0052, 0.3082], ["O", 0.3554, 0.0896, 0.8831], ["O", 0.324, 0.7329, 0.5937], ["O", 0.2723, 0.9716, 0.2514], ["O", 0.7711, 0.6866, 0.3294], ["O", 0.8062, 0.0369, 0.5058], ["O", 0.2089, 0.3561, 0.3739], ["La", 0.767, 0.1706, 0.7964], ["O", 0.0764, 0.0235, 0.6212], ["O", 0.5277, 0.6753, 0.5876], ["O", 0.3008, 0.3433, 0.6915], ["O", 0.466, 0.9104, 0.2456], ["O", 0.8272, 0.0116, 0.733], ["Ta", 0.4893, 0.6752, 0.4295], ["O", 0.5527, 0.507, 0.6772], ["O", 0.2104, 0.9724, 0.5333], ["O", 0.6795, 0.1346, 0.3881], ["Ta", 0.3217, 0.8497, 0.2984], ["O", 0.9062, 0.8675, 0.5379], ["O", 0.8543, 0.9485, 0.4022], ["O", 0.5334, 0.105, 0.7845], ["O", 0.233, 0.664, 0.2917], ["La", 0.6642, 0.4847, 0.3743], ["O", 0.7828, 0.3785, 0.7589], ["O", 0.8246, 0.3978, 0.4114], ["O", 0.724, 0.1698, 0.7018], ["O", 0.0004, 0.9601, 0.7987], ["O", 0.2276, 0.2843, 0.8034], ["O", 0.013, 0.2834, 0.7584], ["O", 0.7208, 0.3481, 0.3094], ["O", 0.1432, 0.3443, 0.8988], ["O", 0.6649, 0.2648, 0.8665], ["Ta", 0.1975, 0.5054, 0.3385], ["Ta", 0.8131, 0.8466, 0.7744], ["Ta", 0.6123, 0.6996, 0.6543], ["O", 0.0148, 0.6811, 0.783], ["H", 0.7662, 0.014, 0.2745], ["H", 0.3279, 0.033, 0.2228], ["H", 0.937, 0.2181, 0.2757], ["H", 0.5473, 0.9062, 0.2539], ["H", 0.9615, 0.7468, 0.9204], ["H", 0.7219, 0.8863, 0.8657], ["H", 0.2012, 0.3104, 0.9106], ["H", 0.9506, 0.3594, 0.8898]]}, "structure_after_r2scan": {"lattice_angstrom": [[11.424, 0.0, 0.0], [-5.712, 9.894, 0.0], [0.0, 0.0, 24.301]], "sites_fractional": [["W", 0.1201, 0.6291, 0.0735], ["Se", 0.7875, 0.2963, 0.0047], ["Se", 0.7875, 0.2953, 0.1427], ["W", 0.2873, 0.9631, 0.0725], ["Se", 0.9516, 0.6255, 0.0059], ["Se", 0.9534, 0.6299, 0.1424], ["W", 0.1206, 0.1304, 0.0722], ["Se", 0.7869, 0.7956, 0.0036], ["Se", 0.7873, 0.7964, 0.1415], ["W", 0.2873, 0.464, 0.0726], ["Se", 0.954, 0.131, 0.0037], ["Se", 0.9545, 0.1293, 0.1417], ["W", 0.4543, 0.7966, 0.0726], ["Se", 0.1198, 0.4642, 0.0047], ["Se", 0.1213, 0.4632, 0.1423], ["W", 0.4544, 0.2965, 0.073], ["Se", 0.1207, 0.963, 0.0036], ["Se", 0.1191, 0.9633, 0.1405], ["W", 0.6205, 0.6296, 0.0728], ["Se", 0.2889, 0.2972, 0.0042], ["Se", 0.287, 0.2974, 0.141], ["W", 0.7883, 0.9631, 0.0723], ["Se", 0.4541, 0.6299, 0.0038], ["Se", 0.4539, 0.6303, 0.1417], ["W", 0.6216, 0.1293, 0.0733], ["Se", 0.2862, 0.7958, 0.0039], ["Se", 0.2868, 0.7957, 0.1408], ["W", 0.7857, 0.4612, 0.0742], ["Se", 0.4557, 0.13, 0.0045], ["Se", 0.4544, 0.1298, 0.1415], ["W", 0.953, 0.7956, 0.0726], ["Se", 0.6212, 0.4626, 0.0043], ["Se", 0.6194, 0.4632, 0.1423], ["W", 0.9544, 0.2968, 0.0734], ["Se", 0.6212, 0.9635, 0.0038], ["Se", 0.6225, 0.9623, 0.1411], ["O", 0.7917, 0.9058, 0.6274], ["Ta", 0.4977, 0.2245, 0.8348], ["La", 0.9533, 0.2782, 0.5494], ["O", 0.7723, 0.7089, 0.8139], ["O", 0.5427, 0.4058, 0.8193], ["O", 0.0022, 0.7366, 0.8843], ["O", 0.6518, 0.7483, 0.7305], ["O", 0.5, 0.4971, 0.4351], ["O", 0.7146, 0.1289, 0.5909], ["O", 0.7629, 0.6794, 0.6125], ["Ta", 0.9185, 0.5374, 0.4761], ["O", 0.4046, 0.6415, 0.6866], ["Ta", 0.0465, 0.7374, 0.7076], ["O", 0.4321, 0.9051, 0.3548], ["O", 0.6255, 0.7215, 0.3688], ["Ta", 0.3852, 0.7934, 0.6706], ["Ta", 0.6119, 0.2355, 0.5467], ["O", 0.5596, 0.0728, 0.5017], ["O", 0.8312, 0.1652, 0.3039], ["Ta", 0.2439, 0.0053, 0.6061], ["La", 0.2972, 0.1841, 0.4657], ["Ta", 0.4451, 0.3289, 0.6436], ["O", 0.5451, 0.3022, 0.4937], ["O", 0.4041, 0.3686, 0.5762], ["Ta", 0.8005, 0.855, 0.3365], ["O", 0.6417, 0.7416, 0.485], ["O", 0.1686, 0.4625, 0.5846], ["Ta", 0.5036, 0.0034, 0.4256], ["O", 0.5451, 0.2527, 0.6932], ["Ta", 0.8114, 0.2961, 0.3521], ["Ta", 0.4065, 0.0664, 0.7217], ["La", 0.4512, 0.509, 0.7619], ["O", 0.2712, 0.4471, 0.2786], ["O", 0.2641, 0.1523, 0.363], ["O", 0.3338, 0.6211, 0.3896], ["O", 0.0806, 0.9494, 0.4442], ["O", 0.9613, 0.1848, 0.6396], ["O", 0.0141, 0.402, 0.3469], ["O", 0.4972, 0.4061, 0.3184], ["Ta", 0.2436, 0.6137, 0.5332], ["O", 0.3048, 0.1388, 0.6689], ["O", 0.0214, 0.7061, 0.5206], ["O", 0.7787, 0.5779, 0.4677], ["Ta", 0.1464, 0.8263, 0.4667], ["O", 0.3731, 0.5956, 0.4977], ["La", 0.1198, 0.1322, 0.7216], ["O", 0.4197, 0.9011, 0.735], ["Ta", 0.1379, 0.3789, 0.8176], ["La", 0.6, 0.8941, 0.5414], ["O", 0.7173, 0.9053, 0.2799], ["O", 0.2446, 0.1774, 0.2608], ["O", 0.0878, 0.1692, 0.4889], ["O", 0.4383, 0.1626, 0.5864], ["O", 0.5811, 0.8867, 0.6511], ["O", 0.36, 0.9551, 0.6468], ["O", 0.1798, 0.8718, 0.3384], ["La", 0.6079, 0.544, 0.5313], ["La", 0.1434, 0.4529, 0.6772], ["O", 0.8033, 0.3669, 0.5227], ["O", 0.9617, 0.3823, 0.8473], ["Ta", 0.7802, 0.0723, 0.6583], ["La", 0.1648, 0.9225, 0.832], ["O", 0.6574, 0.3789, 0.6082], ["Ta", 0.9427, 0.9958, 0.4757], ["O", 0.3374, 0.1388, 0.776], ["O", 0.2742, 0.7727, 0.4892], ["O", 0.9312, 0.8399, 0.7009], ["O", 0.1802, 0.6825, 0.6886], ["La", 0.8188, 0.5311, 0.8329], ["Ta", 0.9303, 0.8514, 0.6125], ["Ta", 0.77, 0.3843, 0.6772], ["O", 0.914, 0.3907, 0.6407], ["O", 0.0445, 0.6758, 0.4209], ["O", 0.3378, 0.0013, 0.4345], ["O", 0.5283, 0.8603, 0.4443], ["O", 0.8827, 0.581, 0.6826], ["O", 0.7512, 0.9462, 0.8275], ["O", 0.1955, 0.9222, 0.7308], ["O", 0.9915, 0.9799, 0.3077], ["O", 0.0855, 0.8186, 0.6235], ["O", 0.2623, 0.542, 0.7885], ["O", 0.068, 0.4979, 0.4958], ["Ta", 0.3168, 0.3226, 0.3133], ["Ta", 0.1677, 0.0196, 0.3092], ["O", 0.3619, 0.107, 0.8816], ["O", 0.3351, 0.7447, 0.5916], ["O", 0.2652, 0.9618, 0.2509], ["O", 0.8286, 0.7135, 0.3245], ["O", 0.8239, 0.048, 0.5069], ["O", 0.2302, 0.3562, 0.3745], ["La", 0.7741, 0.1843, 0.7934], ["O", 0.0901, 0.0377, 0.6176], ["O", 0.5347, 0.6768, 0.5866], ["O", 0.308, 0.3526, 0.6886], ["O", 0.4527, 0.8938, 0.2444], ["O", 0.8267, 0.0217, 0.7289], ["Ta", 0.5039, 0.6632, 0.43], ["O", 0.5612, 0.5155, 0.6727], ["O", 0.2253, 0.9855, 0.5305], ["O", 0.6544, 0.149, 0.3902], ["Ta", 0.3115, 0.839, 0.2987], ["O", 0.9189, 0.8772, 0.536], ["O", 0.8574, 0.9514, 0.404], ["O", 0.5411, 0.1197, 0.7833], ["O", 0.2186, 0.6526, 0.2963], ["La", 0.6932, 0.519, 0.373], ["O", 0.7924, 0.3943, 0.7561], ["O", 0.8404, 0.4178, 0.412], ["O", 0.7333, 0.1854, 0.6983], ["O", 0.0083, 0.9756, 0.7965], ["O", 0.2377, 0.2975, 0.8011], ["O", 0.0228, 0.2931, 0.7554], ["O", 0.7388, 0.3705, 0.3106], ["O", 0.1419, 0.3453, 0.897], ["O", 0.6725, 0.2824, 0.8633], ["Ta", 0.2025, 0.4985, 0.3408], ["Ta", 0.8208, 0.8613, 0.773], ["Ta", 0.6266, 0.7121, 0.6514], ["O", 0.0201, 0.692, 0.7808], ["H", 0.7489, 0.0036, 0.2826], ["H", 0.3247, 0.0226, 0.2227], ["H", 0.9193, 0.1917, 0.2893], ["H", 0.5336, 0.8911, 0.2549], ["H", 0.9838, 0.7508, 0.9216], ["H", 0.7286, 0.9041, 0.8633], ["H", 0.203, 0.315, 0.9085], ["H", 0.9595, 0.3713, 0.8869]]}, "definitions": "The barrier for holes is the channel's valence edge less the insulator's, and that for electrons is the insulator's conduction edge less the channel's. By our own rule, the glass's valence edge passes over one filled level for every 20 anions, which in oxides usually puts it 0.2 to 0.7 eV under the highest, and with nitrogen can put it further. Its conduction edge passes over up to as many empty levels that are spread over fewer than ten atoms.", "run_times": ["r²SCAN and HSE06 on the channel in our DFT code, 2 runs (3 to 12 atoms): 24 to 45 s each on 16 vCPUs (AMD EPYC, Intel Xeon).", "melt, quench and vibrations of the glass with PET-MAD, 6 runs (96 atoms): 793 to 2,011 s each on 4 vCPUs (AMD EPYC, Intel Xeon).", "r²SCAN relaxation of the glass in our DFT code, 6 runs (96 atoms): 142 to 574 s each on 16 vCPUs (AMD EPYC, Intel Xeon).", "levels of the glass in our DFT code, once with HSE06 and twice with dielectric-dependent PBE0, 6 runs (96 atoms): 222 to 411 s each on 16 vCPUs (AMD EPYC, Intel Xeon).", "melt and quench of the film with PET-MAD, 16 runs (127 atoms): 1,519 to 6,025 s each on 4 vCPUs (AMD EPYC).", "relaxation of the sheet on the film with PET-MAD and D3, 16 runs (163 atoms): 320 to 909 s each on 4 vCPUs (AMD EPYC).", "r²SCAN+rVV10 relaxation of the stack in our DFT code, 16 runs (163 atoms): 74 to 170 s each on 16 vCPUs (AMD EPYC, Intel Xeon)."]}